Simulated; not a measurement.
{"formula": "SrEuZrTiO6", "space_group": "F-43m", "property": "Mössbauer parameters", "of": {"nucleus": "151Eu"}, "method": {"name": "r²SCAN", "program": "dft", "known_error": "In our tests its isomer shifts missed 26 measured ones by 1.3 mm/s on average, of a range of 14."}, "notes": ["The parameters are for atoms at rest. Velocities are for the γ ray of 21.54 keV.", "The isomer shift is against EuF₃, from the density at the nucleus by a straight line that is fitted to the measured shifts of 26 sites. It spreads the shifts of Eu(II) about half as widely again as they are measured. For Eu(III) it has held only in oxides and a fluoride. Beside Cl and Br, r²SCAN left that ion partly divalent, and its shift 4 mm/s too low.", "In a metal, Eu that is really trivalent or of intermediate valence can come out too nearly divalent, with a shift that is several mm/s too low.", "The remaining notes are on the crystal's structure and ground state.", "r²SCAN can make the volume of a compound of divalent Eu 5% too small.", "r²SCAN can choose the wrong magnetic order in a metal."], "caution": "The crystal's structure or ground state is in some doubt; see the notes after the results.", "structure": {"cell": {"a": 8.042}, "sites": [["Sr", "4a", 0, 0, 0], ["Eu", "4b", 0.5, 0.5, 0.5], ["Zr", "4c", 0.25, 0.25, 0.25], ["Ti", "4d", 0.75, 0.75, 0.75], ["O", "24g", 0.5072, 0.25, 0.25]], "relaxed_in": "r²SCAN", "starting_structure": "a calculated one from the Materials Project"}, "values": {"sites": {"Eu": {"isomer_shift_mm_per_s": -13.5, "quadrupole_coupling_mm_per_s": 0}}}, "ground_state": {"method": "r²SCAN", "program": "dft", "energy_above_hull_meV_per_atom": 51, "magnetic_order": "ferromagnetic", "kind_of_order_is_decided_in_this_method": false}, "notes_on_the_results": {"notes": ["No hyperfine field is given, since in our tests at Eu and Gd its contact part was 3 to 8 times the whole measured field.", "The remaining notes are on the crystal's structure and ground state.", "The magnetic order is undecided, since the lowest states are too close to rank with confidence.", "r²SCAN puts europium's filled 4f states too high, which often closes a gap, and then makes its magnetic order unreliable. In that functional the crystal's electrons nearly fill whole bands, so the real one may well be a semiconductor."]}, "run_times": {"this_property": ["r²SCAN single point with electric field gradients (10 atoms, 15×15×15 k-mesh, spin-polarised): 22 s on 16 vCPUs (AMD EPYC).", "r²SCAN single point with electric field gradients (10 atoms, 11×11×11 k-mesh, spin-polarised): 1.9 min on 4 vCPUs (Intel Xeon).", "Together these used 13 vCPU-minutes."]}}